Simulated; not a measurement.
{"defect": "a vacancy of O", "passivant": "NH", "place": "1.1 Å into the amorphous Al₂O₃ from interface 1, β-Ga₂O₃(-201) under amorphous Al₂O₃", "stack": "amorphous Al₂O₃ on β-Ga₂O₃(-201)", "series": ["the passivants of one O vacancy (at O253, a vacancy of O) in a stack of amorphous Al₂O₃ on β-Ga₂O₃(-201), by the passivant"], "model": "The clean cell has 270 atoms and is 10.6 × 10.6 Å in the plane. It repeats 14 Å of β-Ga₂O₃ and 11 Å of amorphous Al₂O₃, with no vacuum. The periodic stack has 14 Å of β-Ga₂O₃(-201), at its own lattice, and 11 Å of amorphous Al₂O₃, with two abrupt interfaces and no hydrogen. The glass was melted and quenched between the crystal's faces, with springs to keep the crystal whole, on the learned potential NEP89, and then annealed on the learned potential PET-MAD, while a restraint kept the layers from polarising along the normal. This one was chosen from 8 that r²SCAN relaxed, by their energies, gaps, built-in fields and odd coordinations. r²SCAN aged it by keeping whichever of 350 local disturbances lowered it, and relaxed its atoms and its period. It keeps a mean in-plane tension of 4 GPa, the interfaces' own included. It is one model of many possible local structures. The Al₂O₃ has partly ordered, following the crystal, with its O in five planes, so it is no true glass, though its band edges are taken as the glass's.", "method": "Plane-wave PAW DFT in our DFT code, with waves that fade out about a cutoff of 510 eV and end at 561, the one k-point (¼, ¼, ¼) and 0.01 eV of Gaussian smearing. The meta-GGA r²SCAN and the screened hybrid HSE06 each relaxed all the atoms, at a fixed lattice. The learned potential PET-MAD, which knows no charge, relaxed 52 starts of the bare defect and 82 with the passivant, and proposed their forms. Rough neutral single points, and then the relaxed states' orbitals, suggested which charges could be stable with the Fermi level between about 0.0 and 5.8 eV on HSE06's scale below. No charge past ±4 was tried, nor past ±2 in a cell that differs from the clean one only by an O atom or an added H. This case is an exception, as its search went on to +6. r²SCAN relaxed the likeliest forms, and any that were built by rule, with the charge +2, +1 or 0 when bare and +2, +1 or 0 with the passivant. In each charge that the bare defect or the passivated one held, it also relaxed any new form among the lowest two that another learned potential found from those forms and 32 or more distortions. For the bare and the passivated defect that search had two rounds, whose starts and forms are counted together, repeats included. The second had more and other distortions, and handed up to twice as many forms to r²SCAN. In the end, in the model of the images, one Gaussian and its dipole were replaced, unless that gave a lower energy, by three Gaussian charges of either sign, at the defect's centre and 4 Å above and below it, which add up to its own and are fitted to the far atoms' potential. The forms were then ranked again. HSE06 relaxed the lowest of them, and further starts. Each charge's lowest state was then solved again with a free spin and a search for lower electronic states. A charge counts only if it stays at the defect, and its periodic images are removed by this study's own solution of Komsa and Pasquarello's model for layered dielectrics. The single points are only of the charges that HSE06 holds. So small a cell can't show a shallow level. A layer's band edges are calculated apart, in the same functional on a k-mesh, and lined up by the potential at its inner atoms. They are the bulk material's, and lack a thin layer's confinement, though a monolayer's are those of the lone sheet. A crystal's have r²SCAN's shift from spin–orbit coupling, which nothing else has, and a glass's lie in the tails of its bands. No energy has vibrations or temperature.", "known_errors": "Against 10 measured activation energies of H₂'s reaction with dangling bonds and of the H's loss, with zero-point terms, HSE06 was 0.35 eV off on average (16% of their size). That missed our marks, but beat predicting no change between like cases. The others' mean misses were: HISS 0.36 eV (17%), r²SCAN 0.39 eV (18%). At the Si and Ge of a channel, its barriers counted from H₂ in the gas were on average 0.33 eV too low (21%), and its energies to free an H atom 0.48 eV too high (18%). Some of the measured barriers count from H₂ dissolved in the oxide, which could move that first error by 0.1 eV (6%) either way. Those are all in Si, SiGe, SiC or SiO₂, and no other material's, passivant's or step's energy was checked. r²SCAN's anharmonic X–H stretches were on average 2.6% from 12 measured ones, some of them on free surfaces. That failed our check, as it did no better between like cases than predicting no change. Against 10 measured levels of dangling bonds at Si and SiC under SiO₂, HSE06 was 0.58 eV off on average (28% of the gap). That failed our check, as it did no better between like cases than predicting no change. On Si its +1/0 levels were on average 0.31 eV too low (28%), and its 0/−1 levels 0.13 eV too high (12%). On SiC those of a C adatom over a second-layer C, which may not be the measured centre, were 2.01 eV too high (62%). Against 46 measured levels of main-group defects in bulk crystals, placed in the middle of such stacks' channels, HSE06 gave a value for 43, and was 0.13 eV off on average (7% of the gap). That missed our marks, but beat predicting no change between like cases. Against 24 measured levels of transition metals placed likewise, HSE06 was 0.18 eV off on average (13% of the gap). That passed our check. Against 9 measured levels in insulators, which are less surely assigned, HSE06 gave a value for 7, and was 0.54 eV off on average (8% of the insulator's calculated gap), mostly too low. That missed our marks, but beat predicting no change between like cases. Against 36 measured valence offsets at insulators, HSE06 was 0.73 eV off on average (36% of their size), mostly too low. That missed our marks, but beat predicting no change between like cases. HSE06's isotropic hyperfine couplings were a median of 22% from 9 measured ones. That missed our marks, but beat predicting no change between like cases. This stack's HSE06 barrier for holes from β-Ga₂O₃ into amorphous Al₂O₃, as a mean over its interfaces, is 0.77 eV (14% of the latter layer's calculated gap) under the median of 3 laboratories' measurements, which span 0.8 eV. A 4×4 k-mesh moved r²SCAN's formation energies of seven defects by up to 0.03 eV (about 1%) in a stack on Si that is 12 Å wide, and a Si vacancy's by 0.18 eV (about 5%) in one of 11 Å. The search for forms had one round unless the method says two, and it can miss a lower one, above all in a glass. After one round, a harder search put some charge over 0.1 eV lower in r²SCAN in 18 of 70 random defects, by 0.55 eV on average (19% of those formation energies) and up to 1.3. After two, a third round did so in 8 of 50 others, by 0.47 eV on average (23% of those formation energies) and up to 1.0. A state with fewer than two unpaired electrons had our DFT code's light search for lower electronic states, and its standard one lowered none of 180 such states. In 139 defects, VASP's r²SCAN levels on the same structures differed by 0.02 eV on average (0.8% of the first layer's HSE06 gap). In 73 cases drawn at random, a wider search from another seed found a passivated form over 0.1 eV lower in r²SCAN for 21, by up to 3.44 eV (74% of its binding energy). In 69 cases, VASP's r²SCAN binding energy on the same structures differed by 0.03 eV on average (0.5%).", "notes": ["In HSE06's charge +6 the group has come apart, as H272 has left it.", "In HSE06's charge +5 the group has come apart, as H272 has left it.", "In HSE06's charge +4 the group has come apart, as H272 has left it.", "In HSE06's charge +3 the group has come apart, as H272 has left it.", "In HSE06's charge +2 the group has come apart, as H272 has left it.", "In HSE06's charge +1 the group has come apart, as H272 has left it.", "In HSE06 the valence band of amorphous Al₂O₃ reaches into the gap of β-Ga₂O₃, to 0.68 eV, so a level or a Fermi level under that lies in that band.", "Bare: No vacancy was annealed. An ionic glass can close up around an ionised one, so charge +2 may reach lower forms, which would raise its levels. In two bulk cells of amorphous IGZO, anneals gained 0.5 to 0.9 eV, though much of that may have been the glass's own ageing.", "Bare: The defect may have further levels in its own layer's wider gap, since a charge whose orbital lies in the bands of β-Ga₂O₃ can't be kept on it here.", "With the passivant: In HSE06 these atoms have left their sites in the clean stack, by up to 1.6 Å: in charge +6, +5, +4 and +3, O211. The energies and levels of such a charge include that rearrangement.", "With the passivant: In charge +2 the atoms ended in different forms in HSE06 and r²SCAN, so part of their difference is one of structure.", "With the passivant: The defect may have further levels in its own layer's wider gap, since a charge whose orbital lies in the bands of β-Ga₂O₃ can't be kept on it here.", "With the passivant: A level within about 1 eV of an edge of amorphous Al₂O₃ may be that of a carrier which the glass traps by itself, beside the defect.", "With the passivant: In charge +5 it lies 2.1 Å into the amorphous Al₂O₃ from interface 1, β-Ga₂O₃(-201) under amorphous Al₂O₃.", "With the passivant: In charge +2 it lies 2.1 Å into the amorphous Al₂O₃ from interface 1, β-Ga₂O₃(-201) under amorphous Al₂O₃."], "conventions": "Edges, levels and orbitals count from each functional's own valence edge of β-Ga₂O₃, where that layer comes nearest to the bare defect. A built-in field makes that edge vary with depth, which moves any energy that changes the charge. A binding energy is what it takes to remove the passivant, and a reaction energy is negative where passivation gives energy off. An energy at an edge or at mid-gap has the Fermi level there in β-Ga₂O₃, and each defect in its lowest held charge. Atoms keep their numbers in the clean stack, added ones follow those, and z runs across the layers. Each near atom is at its periodic image nearest the defect, so a bond may cross the cell's edge. An IAO charge is an atom's charge in our DFT code's intrinsic atomic orbitals.", "band_edges_eV": {"HSE06": {"β-Ga₂O₃": {"valence": 0.0, "conduction": 4.19}, "amorphous Al₂O₃": {"valence": 0.68, "conduction": 6.12}}, "HISS": {"β-Ga₂O₃": {"valence": 0.0, "conduction": 5.35}, "amorphous Al₂O₃": {"valence": 0.74, "conduction": 7.25}}, "TASK": {"β-Ga₂O₃": {"valence": 0.0, "conduction": 4.22}, "amorphous Al₂O₃": {"valence": 0.73, "conduction": 6.85}}, "r²SCAN": {"β-Ga₂O₃": {"valence": 0.0, "conduction": 3.02}, "amorphous Al₂O₃": {"valence": 0.67, "conduction": 5.04}}, "G₀W₀ from HSE06, in the bulk crystal, on HSE06's scale, with no like correction to the defect's levels": {"known_error": "G₀W₀'s edges aren't shown to be better than the hybrids'. It has no vertex terms or vibrations, its gap of Si is 1.41 eV, or 26% over the 1.12 measured at room temperature, and a start from r²SCAN made seven crystals' gaps 6 to 15% narrower.", "β-Ga₂O₃": {"valence": -1.09, "conduction": 4.38}}}, "binding_energy_eV": {"against a free NH radical": {"with both in charge +2": {"HSE06": 2.76, "HISS": 2.78, "r²SCAN": 2.85}, "with both in charge +1": {"HSE06": 5.23, "HISS": 5.4, "r²SCAN": 5.44}, "with both in charge 0": {"HSE06": 7.1, "HISS": 7.34, "r²SCAN": 7.34}, "at the valence edge": {"HSE06": 5.9, "HISS": 8.38, "r²SCAN": 2.85}, "at mid-gap": {"HSE06": 4.19, "HISS": 4.04, "r²SCAN": 5.01}, "at the conduction edge": {"HSE06": 7.1, "HISS": 7.34, "r²SCAN": 7.34}}}, "effect on the gap of β-Ga₂O₃": {"bare, it has a deep level in the gap; with the passivant, it has a deep level in the gap, though the search didn't reach charge +8, which may be lower": ["HSE06", "HISS", "TASK", "r²SCAN"]}, "lowest_held_charges_as_the_Fermi_level_rises_through_that_gap": {"bare": {"HSE06": ["+2", "0"], "HISS": ["+2", "0"], "TASK": ["+2", "0"], "r²SCAN": ["+2", "0"]}, "passivated": {"HSE06": ["+6", "+3", "0"], "HISS": ["+6", "+3", "+1", "0"], "TASK": ["+3", "+1", "0"], "r²SCAN": ["+2", "+1", "0"]}}, "charge_transition_levels_eV": {"bare": {"+2/+1, which are never the lowest together in HSE06": {"HSE06": 3.79, "HISS": 4.53, "TASK": 3.33, "r²SCAN": 2.83}, "+2/0": {"HSE06": 3.55, "HISS": 4.32, "TASK": 3.05, "r²SCAN": 2.68}, "+1/0, which are never the lowest together in HSE06": {"HSE06": 3.32, "HISS": 4.12, "TASK": 2.77, "r²SCAN": 2.52}}, "passivated": {"+6/+3": {"HSE06": 0.5, "HISS": 1.06, "TASK": -0.36}, "+4/+3, which are never the lowest together in HSE06": {"HSE06": 0.31, "HISS": 0.79, "TASK": -0.43}, "+3/+2, which are never the lowest together in HSE06": {"HSE06": 1.63, "HISS": 2.43, "TASK": 0.47}, "+3/0": {"HSE06": 1.46, "HISS": 2.17, "TASK": 0.37}, "+2/+1, which are never the lowest together in HSE06": {"HSE06": 1.33, "HISS": 1.9, "TASK": 0.09, "r²SCAN": 0.25}, "+1/0, which are never the lowest together in HSE06": {"HSE06": 1.44, "HISS": 2.18, "TASK": 0.54, "r²SCAN": 0.61}}}, "agreement_of_the_functionals": {"spread_of_the_binding_energy_at_mid-gap": "0.97 eV, or 23% of HSE06's binding energy", "all_give_the_reaction_with_the_elements_one_sign": true}, "bare_at_mid-gap_in_HSE06": [{"charge": "+2", "net_spin_moment_mu_B": 0, "atoms": [{"atom": "Al161", "bonds_angstrom": {"O221": 1.735, "O125": 1.75, "O256": 1.785, "O136": 2.0}, "bond_angles_degrees": [87.0, 95.9, 105.4, 110.5, 127.8, 131.5], "iao_charge": 1.33, "iao_charge_in_the_clean_stack": 1.34}, {"atom": "Al153", "bonds_angstrom": {"O255": 1.762, "O201": 1.804, "O121": 1.816, "O211": 1.877}, "bond_angles_degrees": [93.5, 102.1, 102.7, 108.8, 111.3, 136.4], "iao_charge": 1.34, "iao_charge_in_the_clean_stack": 1.34}, {"atom": "Al181", "bonds_angstrom": {"O210": 1.821, "O240": 1.826, "O250": 1.839, "O211": 1.86}, "bond_angles_degrees": [85.6, 89.3, 100.3, 104.8, 125.4, 139.7], "iao_charge": 1.35, "iao_charge_in_the_clean_stack": 1.28}, {"atom": "Al152", "bonds_angstrom": {"O255": 1.813, "O261": 1.813, "O266": 1.827, "O217": 1.906, "O233": 2.037}, "iao_charge": 1.31, "iao_charge_in_the_clean_stack": 1.26}, {"atom": "O211", "bonds_angstrom": {"Al181": 1.86, "Al153": 1.877, "Al162": 2.033}, "bond_angles_degrees": [108.6, 120.3, 131.0], "iao_charge": -0.86, "iao_charge_in_the_clean_stack": -0.87}], "distances_across_the_defect_angstrom": {"Al153–Al181": 3.4, "Al161–Al153": 3.91, "Al161–Al181": 4.2}, "new_bonds_angstrom": {"O136–Al161": 2.0, "Al153–O211": 1.88}, "broken_bonds_angstrom": {"Al152–O211": 2.93}, "largest_move_of_a_host_atom_angstrom": {"within 5 Å": 1.31, "beyond": 0.15}, "included_correction_for_periodic_images_eV": 0.35}], "passivated_in_HSE06": [{"charge": "+6", "net_spin_moment_mu_B": 0, "atoms": [{"atom": "N271", "bonds_angstrom": {"O211": 1.23, "O201": 1.23, "Al161": 2.07}, "bond_angles_degrees": [111.9, 116.7, 131.3], "iao_charge": 0.39}, {"atom": "H272", "bonds_angstrom": {"O246": 0.98}, "iao_charge": 0.39}, {"atom": "Ga47", "bonds_angstrom": {"O103": 1.857, "O105": 1.888, "O145": 1.941, "O112": 1.975, "O121": 2.089}, "iao_charge": 1.14, "iao_charge_in_the_clean_stack": 1.12}, {"atom": "O129", "bonds_angstrom": {"Al171": 1.794, "Al153": 1.87, "Ga54": 1.995}, "bond_angles_degrees": [85.6, 112.0, 133.3], "iao_charge": -0.84, "iao_charge_in_the_clean_stack": -0.79}, {"atom": "Ga48", "bonds_angstrom": {"O109": 1.841, "O150": 1.897, "O105": 1.905, "O114": 1.932, "O130": 2.164}, "iao_charge": 1.16, "iao_charge_in_the_clean_stack": 1.12}, {"atom": "Ga54", "bonds_angstrom": {"O98": 1.892, "O114": 1.935, "O140": 1.938, "O112": 1.991, "O129": 1.995}, "iao_charge": 1.15, "iao_charge_in_the_clean_stack": 1.12}, {"atom": "O132", "bonds_angstrom": {"Al153": 1.804, "Ga59": 1.879, "Ga53": 2.105}, "bond_angles_degrees": [87.9, 122.4, 147.9], "iao_charge": -0.81, "iao_charge_in_the_clean_stack": -0.77}, {"atom": "Al151", "bonds_angstrom": {"O229": 1.714, "O208": 1.772, "O218": 1.774, "O257": 1.804}, "bond_angles_degrees": [92.7, 102.5, 111.0, 113.6, 116.6, 117.9], "iao_charge": 1.38, "iao_charge_in_the_clean_stack": 1.33}], "new_bonds_angstrom": {"O129–Al153": 1.87, "O132–Al153": 1.8, "Al161–N271": 2.07, "Al162–O259": 1.81, "Al165–O232": 1.85, "Al186–O248": 1.98, "O201–N271": 1.23, "O211–N271": 1.23, "O246–H272": 0.98}, "broken_bonds_angstrom": {"Ga47–O129": 2.49, "Ga48–O129": 2.85, "Ga54–O132": 2.73, "Al151–O259": 2.95, "Al152–O211": 3.17, "Al152–O233": 2.64, "Al162–O211": 3.14, "Al165–O201": 2.56, "Al173–O248": 2.68, "Al179–O261": 2.42, "Al196–O201": 3.41}, "largest_move_of_a_host_atom_angstrom": {"within 5 Å": 1.65, "beyond": 0.84}, "localised_orbitals": [{"eV": 1.53, "spin": "both", "filling": 0.0, "share_on_the_near_atoms": 0.94, "largest_shares": {"N271": 0.45, "O211": 0.23, "O201": 0.21}}], "included_correction_for_periodic_images_eV": 3.23}, {"charge": "+5", "net_spin_moment_mu_B": 1, "atoms": [{"atom": "N271", "bonds_angstrom": {"O211": 1.296, "O201": 1.357, "Al161": 1.962}, "bond_angles_degrees": [109.0, 112.7, 137.1], "iao_charge": 0.13}, {"atom": "H272", "bonds_angstrom": {"O246": 0.979}, "iao_charge": 0.39}, {"atom": "O211", "bonds_angstrom": {"N271": 1.296, "Al181": 1.82}, "bond_angles_degrees": [115.3], "iao_charge": -0.39, "iao_charge_in_the_clean_stack": -0.87}, {"atom": "Ga54", "bonds_angstrom": {"O98": 1.889, "O114": 1.926, "O140": 1.945, "O129": 1.947, "O112": 2.01}, "iao_charge": 1.14, "iao_charge_in_the_clean_stack": 1.12}, {"atom": "O132", "bonds_angstrom": {"Al153": 1.789, "Ga59": 1.893, "Ga53": 2.233}, "bond_angles_degrees": [86.0, 116.6, 143.9], "iao_charge": -0.82, "iao_charge_in_the_clean_stack": -0.77}, {"atom": "Al151", "bonds_angstrom": {"O229": 1.716, "O208": 1.773, "O218": 1.774, "O257": 1.803}, "bond_angles_degrees": [92.5, 103.1, 111.2, 113.2, 117.0, 117.3], "iao_charge": 1.38, "iao_charge_in_the_clean_stack": 1.33}, {"atom": "O259", "bonds_angstrom": {"Al162": 1.823, "Al168": 1.917, "Al164": 1.949}, "bond_angles_degrees": [92.9, 125.8, 137.8], "iao_charge": -0.88, "iao_charge_in_the_clean_stack": -0.92}, {"atom": "Al152", "bonds_angstrom": {"O266": 1.837, "O255": 1.866, "O261": 1.892, "O217": 1.963, "O233": 1.967}, "iao_charge": 1.33, "iao_charge_in_the_clean_stack": 1.26}], "new_bonds_angstrom": {"O132–Al153": 1.79, "Al161–N271": 1.96, "Al162–O259": 1.82, "Al165–O232": 1.95, "Al186–O248": 1.99, "O201–N271": 1.36, "O211–N271": 1.3, "O246–H272": 0.98}, "broken_bonds_angstrom": {"Ga54–O132": 2.79, "Al151–O259": 2.97, "Al152–O211": 3.03, "Al162–O211": 2.94, "Al173–O248": 2.66, "Al181–O233": 2.61, "Al196–O201": 3.41}, "largest_move_of_a_host_atom_angstrom": {"within 5 Å": 1.49, "beyond": 0.87}, "hirshfeld_spins": {"N271": 0.53, "O211": 0.26, "O201": 0.1}, "hyperfine_couplings_MHz": [{"atom": "O211", "isotope": "O-17", "isotropic": -32.1, "principal_values": [-128.8, 15.2, 17.2]}, {"atom": "N271", "isotope": "N-14", "isotropic": 42.7, "principal_values": [3.8, 5.0, 119.3]}, {"atom": "O201", "isotope": "O-17", "isotropic": -8.5, "principal_values": [-44.8, 7.8, 11.6]}, {"atom": "Al153", "isotope": "Al-27", "isotropic": 27.9, "principal_values": [25.1, 26.0, 32.6]}], "localised_orbitals": [{"eV": -0.85, "spin": "up", "filling": 1.0, "share_on_the_near_atoms": 0.81, "largest_shares": {"N271": 0.37, "O211": 0.25, "O201": 0.12}}, {"eV": 2.75, "spin": "down", "filling": 0.0, "share_on_the_near_atoms": 0.93, "largest_shares": {"N271": 0.52, "O211": 0.24, "O201": 0.1}}], "included_correction_for_periodic_images_eV": 2.58}, {"charge": "+4", "net_spin_moment_mu_B": 0, "atoms": [{"atom": "N271", "bonds_angstrom": {"O211": 1.226, "Al153": 2.003, "Al161": 2.023}, "bond_angles_degrees": [107.3, 120.3, 131.6], "iao_charge": -0.08}, {"atom": "H272", "bonds_angstrom": {"O246": 0.982}, "iao_charge": 0.39}, {"atom": "Al151", "bonds_angstrom": {"O229": 1.719, "O208": 1.774, "O218": 1.775, "O257": 1.803}, "bond_angles_degrees": [92.1, 102.6, 112.0, 112.1, 116.7, 118.4], "iao_charge": 1.38, "iao_charge_in_the_clean_stack": 1.33}, {"atom": "O259", "bonds_angstrom": {"Al162": 1.828, "Al168": 1.882, "Al164": 1.952}, "bond_angles_degrees": [90.4, 126.3, 135.9], "iao_charge": -0.89, "iao_charge_in_the_clean_stack": -0.92}, {"atom": "Al152", "bonds_angstrom": {"O261": 1.831, "O255": 1.847, "O266": 1.851, "O233": 1.934, "O217": 1.934}, "iao_charge": 1.31, "iao_charge_in_the_clean_stack": 1.26}, {"atom": "O211", "bonds_angstrom": {"N271": 1.226, "Al181": 1.865}, "bond_angles_degrees": [121.4], "iao_charge": -0.17, "iao_charge_in_the_clean_stack": -0.87}, {"atom": "Al154", "bonds_angstrom": {"O251": 1.755, "O224": 1.78, "O226": 1.802, "O240": 1.825}, "bond_angles_degrees": [96.5, 98.9, 99.3, 105.1, 127.7, 133.6], "iao_charge": 1.35, "iao_charge_in_the_clean_stack": 1.33}, {"atom": "O210", "bonds_angstrom": {"Al181": 1.711, "Al186": 1.785, "Al179": 1.952}, "bond_angles_degrees": [93.1, 116.2, 143.0], "iao_charge": -0.89, "iao_charge_in_the_clean_stack": -0.87}], "new_bonds_angstrom": {"Al153–N271": 2.0, "Al161–N271": 2.02, "Al162–O259": 1.83, "O211–N271": 1.23, "O246–H272": 0.98}, "broken_bonds_angstrom": {"Al151–O259": 2.87, "Al152–O211": 3.03, "Al154–O210": 2.57, "Al162–O211": 3.29, "Al181–O233": 2.83, "Al183–O246": 2.3}, "largest_move_of_a_host_atom_angstrom": {"within 5 Å": 1.53, "beyond": 0.77}, "localised_orbitals": [{"eV": 1.03, "spin": "down", "filling": 0.0, "share_on_the_near_atoms": 0.92, "largest_shares": {"N271": 0.49, "O211": 0.32}}, {"eV": 1.14, "spin": "up", "filling": 0.0, "share_on_the_near_atoms": 0.94, "largest_shares": {"N271": 0.55, "O211": 0.27}}], "included_correction_for_periodic_images_eV": 1.59}, {"charge": "+3", "net_spin_moment_mu_B": 1, "atoms": [{"atom": "N271", "bonds_angstrom": {"O211": 1.339, "Al153": 1.899, "Al161": 1.921}, "bond_angles_degrees": [105.2, 121.0, 131.7], "iao_charge": -0.36}, {"atom": "H272", "bonds_angstrom": {"O246": 0.982}, "iao_charge": 0.39}, {"atom": "O211", "bonds_angstrom": {"N271": 1.339, "Al181": 1.78}, "bond_angles_degrees": [109.0], "iao_charge": -0.41, "iao_charge_in_the_clean_stack": -0.87}, {"atom": "Al151", "bonds_angstrom": {"O229": 1.723, "O218": 1.774, "O208": 1.776, "O257": 1.8}, "bond_angles_degrees": [91.8, 102.5, 111.9, 112.3, 116.6, 118.5], "iao_charge": 1.38, "iao_charge_in_the_clean_stack": 1.33}, {"atom": "O259", "bonds_angstrom": {"Al162": 1.855, "Al168": 1.873, "Al164": 1.949}, "bond_angles_degrees": [90.2, 126.5, 136.2], "iao_charge": -0.89, "iao_charge_in_the_clean_stack": -0.92}, {"atom": "Al152", "bonds_angstrom": {"O261": 1.82, "O255": 1.832, "O266": 1.863, "O233": 1.922, "O217": 1.959}, "iao_charge": 1.32, "iao_charge_in_the_clean_stack": 1.26}, {"atom": "Al154", "bonds_angstrom": {"O251": 1.76, "O224": 1.796, "O226": 1.81, "O240": 1.825}, "bond_angles_degrees": [97.2, 97.3, 99.6, 105.1, 123.2, 137.9], "iao_charge": 1.35, "iao_charge_in_the_clean_stack": 1.33}, {"atom": "O210", "bonds_angstrom": {"Al181": 1.739, "Al186": 1.78, "Al179": 1.957}, "bond_angles_degrees": [93.1, 114.5, 149.3], "iao_charge": -0.88, "iao_charge_in_the_clean_stack": -0.87}], "new_bonds_angstrom": {"Al153–N271": 1.9, "Al161–N271": 1.92, "Al162–O259": 1.85, "O211–N271": 1.34, "O246–H272": 0.98}, "broken_bonds_angstrom": {"Al151–O259": 2.87, "Al152–O211": 3.0, "Al154–O210": 2.41, "Al162–O211": 2.97, "Al181–O233": 2.8, "Al193–O261": 2.45}, "largest_move_of_a_host_atom_angstrom": {"within 5 Å": 1.33, "beyond": 0.79}, "hirshfeld_spins": {"N271": 0.58, "O211": 0.27}, "hyperfine_couplings_MHz": [{"atom": "O211", "isotope": "O-17", "isotropic": -29.8, "principal_values": [-128.9, 18.4, 21.1]}, {"atom": "N271", "isotope": "N-14", "isotropic": 31.4, "principal_values": [-5.0, -3.5, 102.8]}, {"atom": "Al153", "isotope": "Al-27", "isotropic": -25.6, "principal_values": [-26.7, -26.1, -24.0]}, {"atom": "Al161", "isotope": "Al-27", "isotropic": -22.7, "principal_values": [-24.7, -23.7, -19.7]}], "localised_orbitals": [{"eV": -0.4, "spin": "up", "filling": 1.0, "share_on_the_near_atoms": 0.83, "largest_shares": {"N271": 0.4, "O211": 0.28, "O144": 0.06}}, {"eV": 3.21, "spin": "down", "filling": 0.0, "share_on_the_near_atoms": 0.94, "largest_shares": {"N271": 0.56, "O211": 0.24}}], "included_correction_for_periodic_images_eV": 0.94}, {"charge": "+2", "net_spin_moment_mu_B": 0, "atoms": [{"atom": "N271", "bonds_angstrom": {"O211": 1.54, "Al153": 1.878, "Al161": 1.946, "Al181": 1.981}, "bond_angles_degrees": [62.6, 95.9, 108.0, 111.6, 135.1, 138.5], "iao_charge": -0.67}, {"atom": "H272", "bonds_angstrom": {"O246": 0.982}, "iao_charge": 0.39}, {"atom": "Al152", "bonds_angstrom": {"O261": 1.807, "O255": 1.816, "O266": 1.862, "O217": 1.941, "O233": 2.022}, "iao_charge": 1.31, "iao_charge_in_the_clean_stack": 1.26}, {"atom": "O211", "bonds_angstrom": {"N271": 1.54, "Al181": 1.868, "Al162": 1.887}, "bond_angles_degrees": [70.3, 133.0, 143.9], "iao_charge": -0.55, "iao_charge_in_the_clean_stack": -0.87}, {"atom": "Al193", "bonds_angstrom": {"O264": 1.849, "O221": 1.87, "O232": 1.871, "O266": 1.902, "O246": 2.055}, "iao_charge": 1.31, "iao_charge_in_the_clean_stack": 1.28}, {"atom": "O261", "bonds_angstrom": {"Al152": 1.807, "Al175": 1.814, "Al179": 2.094}, "bond_angles_degrees": [100.3, 110.6, 133.6], "iao_charge": -0.87, "iao_charge_in_the_clean_stack": -0.85}], "new_bonds_angstrom": {"Al153–N271": 1.88, "Al161–N271": 1.95, "Al181–N271": 1.98, "O211–N271": 1.54, "O246–H272": 0.98}, "broken_bonds_angstrom": {"Al152–O211": 2.85, "Al193–O261": 2.47}, "largest_move_of_a_host_atom_angstrom": {"within 5 Å": 0.95, "beyond": 0.14}, "localised_orbitals": [{"eV": -0.11, "spin": "both", "filling": 1.0, "share_on_the_near_atoms": 0.57, "largest_shares": {"N271": 0.33, "O211": 0.15}}, {"eV": 5.74, "spin": "both", "filling": 0.0, "share_on_the_near_atoms": 0.5, "largest_shares": {"N271": 0.21, "O211": 0.17, "Al161": 0.05, "Al162": 0.03}}], "included_correction_for_periodic_images_eV": 0.36}, {"charge": "+1", "net_spin_moment_mu_B": 1, "atoms": [{"atom": "N271", "bonds_angstrom": {"Al161": 1.872, "Al153": 1.894, "Al181": 1.983}, "bond_angles_degrees": [115.3, 121.1, 123.6], "iao_charge": -0.72}, {"atom": "H272", "bonds_angstrom": {"O246": 0.98}, "iao_charge": 0.39}], "new_bonds_angstrom": {"Al153–N271": 1.89, "Al161–N271": 1.87, "Al181–N271": 1.98, "O246–H272": 0.98}, "largest_move_of_a_host_atom_angstrom": {"within 5 Å": 0.26, "beyond": 0.07}, "hirshfeld_spins": {"N271": 0.76}, "hyperfine_couplings_MHz": [{"atom": "N271", "isotope": "N-14", "isotropic": 25.5, "principal_values": [-14.6, -14.3, 105.4]}, {"atom": "Al153", "isotope": "Al-27", "isotropic": -36.4, "principal_values": [-37.8, -36.1, -35.4]}, {"atom": "Al161", "isotope": "Al-27", "isotropic": -35.7, "principal_values": [-37.3, -35.8, -34.2]}, {"atom": "O144", "isotope": "O-17", "isotropic": -17.0, "principal_values": [-32.9, -9.1, -9.0]}], "localised_orbitals": [{"eV": 3.54, "spin": "down", "filling": 0.0, "share_on_the_near_atoms": 0.9, "largest_shares": {"N271": 0.71}}], "included_correction_for_periodic_images_eV": 0.1}, {"charge": "0", "net_spin_moment_mu_B": 0, "atoms": [{"atom": "N271", "bonds_angstrom": {"H272": 1.026, "Al161": 1.874, "Al153": 1.889, "Al181": 1.989}, "bond_angles_degrees": [91.1, 94.8, 97.4, 114.5, 120.2, 123.5], "iao_charge": -0.98}, {"atom": "H272", "bonds_angstrom": {"N271": 1.026}, "iao_charge": 0.28}], "new_bonds_angstrom": {"Al153–N271": 1.89, "Al161–N271": 1.87, "Al181–N271": 1.99, "N271–H272": 1.03}, "largest_move_of_a_host_atom_angstrom": {"within 5 Å": 0.21, "beyond": 0.05}, "included_correction_for_periodic_images_eV": 0.0, "near_atoms_angstrom": {"N271": [0.17, -0.2, -0.44], "H272": [-0.18, 0.2, 0.44], "Al161": [0.83, 1.43, -1.09], "Al153": [-1.49, -0.72, -1.15], "Al181": [1.38, -1.43, 0.55], "O231": [-1.36, 1.13, 1.69], "O211": [-0.35, -1.98, 1.53], "O221": [-0.31, 2.61, -0.36], "O250": [2.21, 0.04, 1.54], "Al165": [-1.89, 2.0, 0.25], "O201": [-2.7, 0.45, -0.45], "Al162": [-1.36, -0.74, 2.48], "O233": [0.77, -3.13, -0.47], "Al163": [-0.12, 1.85, 2.7], "O125": [0.8, 1.32, -2.91], "O240": [3.03, -1.23, -0.45], "O270": [0.14, 0.15, 3.3], "O121": [-1.41, -0.81, -2.94], "O144": [1.36, -1.49, -2.79]}}], "hydrogen's_vibrations_in_r²SCAN": {"charge": "0", "stretches_with_only_that_bond's_atoms_moving_per_cm": [{"bond": "N271–H272", "length_angstrom": 1.027, "with_H": {"harmonic": 3305, "anharmonic_fundamental": 3127}, "with_D": {"harmonic": 2415, "anharmonic_fundamental": 2320}}]}, "higher_forms_with_the_passivant": {"charge +4": {"HSE06": [{"eV_higher": 0.15, "net_spin_moment_mu_B": 2, "new_bonds_angstrom": {"Al153–N271": 2.08, "Al161–N271": 2.1, "Al162–O259": 1.83, "O211–N271": 1.23, "O246–H272": 0.98}, "broken_bonds_angstrom": {"Al151–O259": 2.87, "Al152–O211": 3.25, "Al154–O210": 2.58, "Al162–O211": 3.1, "Al181–O233": 2.66}}]}, "charge +2": {"HSE06": [{"eV_higher": 0.05, "net_spin_moment_mu_B": 0, "new_bonds_angstrom": {"O144–N271": 1.55, "Al153–N271": 1.98, "Al161–N271": 1.95, "Al181–N271": 2.03, "O246–H272": 0.98}}], "r²SCAN": [{"eV_higher": 0.3, "net_spin_moment_mu_B": 0, "new_bonds_angstrom": {"Al153–N271": 1.88, "Al161–N271": 1.96, "Al181–N271": 1.93, "O211–N271": 1.59, "O250–H272": 0.97}, "broken_bonds_angstrom": {"Al152–O211": 2.93, "Al181–O250": 2.41, "Al193–O261": 2.63}}, {"eV_higher": 0.84, "net_spin_moment_mu_B": 0, "new_bonds_angstrom": {"O144–N271": 1.6, "Al153–N271": 1.98, "Al161–N271": 1.97, "Al163–O202": 2.13, "Al165–O232": 2.12, "Al181–N271": 2.04, "O231–H272": 0.97}, "broken_bonds_angstrom": {"Al162–O231": 2.34}}]}, "charge +1": {"r²SCAN": [{"eV_higher": 0.42, "net_spin_moment_mu_B": 1, "new_bonds_angstrom": {"Al153–N271": 1.9, "Al161–N271": 1.88, "Al181–N271": 1.95, "O250–H272": 0.98}, "broken_bonds_angstrom": {"Al181–O250": 2.39}}, {"eV_higher": 0.69, "net_spin_moment_mu_B": 1, "new_bonds_angstrom": {"Al153–N271": 1.9, "Al161–N271": 1.89, "Al163–O202": 2.18, "Al165–O232": 2.07, "Al181–N271": 2.0, "O231–H272": 0.98}, "broken_bonds_angstrom": {"Al162–O231": 2.39}}]}, "charge 0": {"r²SCAN": [{"eV_higher": 1.27, "net_spin_moment_mu_B": 0, "new_bonds_angstrom": {"Al153–N271": 1.8, "Al161–N271": 1.79, "Al175–O211": 2.07, "Al181–N271": 1.86, "O246–H272": 0.98}}, {"eV_higher": 1.42, "net_spin_moment_mu_B": 0, "new_bonds_angstrom": {"Al153–N271": 1.84, "Al161–N271": 1.82, "Al175–O211": 2.07, "Al181–N271": 1.86, "O250–H272": 0.98}, "broken_bonds_angstrom": {"Al181–O250": 2.51}}]}}, "run_times": ["r²SCAN relaxation in our DFT code, 14 runs (269 to 270 atoms): 55 to 295 s each on 16 vCPUs (AMD EPYC, Intel Xeon, Intel Xeon 6975P-C).", "search of the defect's forms with the learned potential PET-MAD, 4 runs (269 to 271 atoms): 218 to 518 s each on 16 vCPUs (AMD EPYC, Intel Xeon).", "r²SCAN single point with a search for lower states in our DFT code, 4 runs (269 to 270 atoms): 108 to 523 s each on 16 vCPUs (AMD EPYC, Intel Xeon).", "r²SCAN rough single points on the proposed forms in our DFT code, 10 runs (269 to 271 atoms): 74 to 306 s each on 16 vCPUs (AMD EPYC, AMD EPYC 9755, Intel Xeon, Intel Xeon 6975P-C, Intel Xeon Platinum 8375C).", "relaxations with a learned potential, and not DFT, 12 runs (269 to 271 atoms): 5 to 22 s each on one shared H100.", "HSE06 relaxation in our DFT code, 4 runs (269 to 270 atoms): 278 to 616 s each on 16 vCPUs (AMD EPYC, Intel Xeon, Intel Xeon 6975P-C).", "HSE06 single point with a search for lower states in our DFT code, 4 runs (269 to 270 atoms): 558 to 1,312 s each on 32 vCPUs (AMD EPYC, Intel Xeon).", "r²SCAN relaxation in our DFT code, 17 runs (271 atoms): 11 to 21 s each on one H100.", "r²SCAN single point with a search for lower states in our DFT code, 3 runs (271 atoms): 12 to 14 s each on one H100.", "HSE06 relaxation in our DFT code, 10 runs (271 atoms): 15 to 77 s each on one H100.", "HSE06 single point with a search for lower states in our DFT code, 7 runs (271 atoms): 36 to 90 s each on one H100.", "HISS single point with a search for lower states in our DFT code, 4 runs (269 to 270 atoms): 734 to 2,542 s each on 32 vCPUs (AMD EPYC, AMD EPYC 9755, Intel Xeon).", "TASK single point with a search for lower states in our DFT code, 4 runs (269 to 270 atoms): 107 to 372 s each on 16 vCPUs (AMD EPYC, AMD EPYC 9755).", "HISS single point with a search for lower states in our DFT code, 7 runs (271 atoms): 52 to 97 s each on one H100.", "TASK single point with a search for lower states in our DFT code, 7 runs (271 atoms): 12 to 24 s each on one H100.", "r²SCAN displacements of hydrogen in our DFT code (271 atoms): 363 s on 16 vCPUs (AMD EPYC 9755)."]}